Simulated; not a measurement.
{"film": "amorphous Ga–Zn oxide (Ga:Zn = 2:1)", "defect": "one H in an oxygen vacancy", "method": "Plane-wave PAW DFT in VASP 6.6.1, with the potentials In_d, Ga_d_GW, Zn, O and H, at 450 eV, in a periodic amorphous cell of about 72 metal atoms, made self-consistent at the one k-point (¼, ¼, ¼). Each run begins with a rough one in PBEsol, which in a charged cell gives a BRMIX warning, as it starts from neutral atoms. Every run is a single point at a structure that r²SCAN relaxed in our DFT code, in a cell that a learned potential had quenched. A defect's structure is a minimum from a search about one site. It needn't be the lowest there, nor its charge the stable one. The cell has one defect for about 100 O, and a uniform background cancels any charge. Its O are matched to the perfect film's by the least movement, which also names any vacant site, and a distance from the defect is from the nearest of that site and its H. r²SCAN and LAK are meta-GGAs, and HSE06 is a screened hybrid. A quadrupole coupling, as NMR sees it, is C_Q = eQV_zz/h, where V_zz is the largest principal value in size of the electric field gradient at the nucleus, with the atoms at rest and no spin. η is that tensor's asymmetry, from 0 to 1, and near 1 the sign of C_Q means little. Q is 2.85783 for ²H, −25.58 for ¹⁷O, 772 for ¹¹⁵In, 107 for ⁷¹Ga and 122 for ⁶⁷Zn, in mb (Pyykkö, Mol. Phys. 116, 1328, 2018), the last good to 8%. The cores are frozen, so their polarisation is left out. The atoms described are any H, any hydroxyl's O, the nearest metal to any H on metal and, where electrons are trapped, the nearby metal or pair of metals whose spheres gain most s electrons in r²SCAN. Beside an H, those must also match the metals that hold the electrons in our DFT code. If that leaves no O or no metal, the most changed one is added, which is that within 4 Å whose 1s level the defect moves most, up or down. In, Ga and Zn count as bonded to O within 2.65, 2.35 and 2.5 Å, and to H within 2.45, 2.2 and 2.25, and H to O within 1.3. Sites with no such form, which can be most of them, give no value. Two sites that lead to one form count once, and a quantity is over those that have it in all its methods.", "film's_making": "The film is modelled by 8 cubic, periodic and stoichiometric cells of 168 atoms, with no surface and no hydrogen of their own. A learned potential cooled each from a melt, at 10 K/ps from 1,900 to 700 K, at no pressure. r²SCAN relaxed the cells to zero pressure, though a cube keeps a shear stress of about 1 GPa, and aged them: it put a vacancy (neutral, and +2) or a proton at each O, or a hydride beside each metal atom, relaxed, undid that and relaxed again, and kept any form that was over 0.04 eV lower with no O–O or metal–metal bond. A wider search can still find lower ones. A sputtered or ALD film isn't made so, and its structure may differ.", "known_errors": "Against PySCF's r²SCAN with all electrons in 11 small molecules, the gradients at In, Ga and Zn were on average 10 to 12% too small with the usual potentials, and 2 to 4% with semicore ones, which free the next s and p shells. With either they were about 4% too small at O, and 3% too large at H. In four cells of amorphous InGaZnO₄, semicore potentials raised In's by 10%, Ga's by 9% and Zn's by 4%. No value here is corrected for that. In five defects' cells with the usual potentials, a cutoff of 600 eV or four k-points moved an element's in r²SCAN by under 1% on average. No larger cell was tried, and no second code has repeated a film.", "lab_check": "Against seven measured couplings of Zn, Ga and O in crystalline oxides and hydroxides, r²SCAN's median miss was 20%, which misses our bar of 15%, LAK's 20% and HSE06's 18%. r²SCAN's were 20 to 26% too small at three Ga, 43% at the one Zn, and up to 17% too large at three O. With semicore potentials, which we tried afterwards, its median miss was 18%. We found none at In or H, or in a film.", "summary_of": "Quadrupole couplings", "density_g/cm³": 5.08, "cells": 8, "the size of ²H's C_Q at an H on metal at charge +1, in MHz": {"values": 25, "how_many_of_those_are_of_a_form_that": {"leaves a lasting rearrangement of the film": 5, "lies over another that a wider search found at its site": 1}, "mean": {"r²SCAN": 0.072, "LAK": 0.075, "HSE06": 0.074}, "standard_deviation": {"r²SCAN": 0.009, "LAK": 0.009, "HSE06": 0.009}, "least": {"r²SCAN": 0.053, "LAK": 0.055, "HSE06": 0.057}, "most": {"r²SCAN": 0.095, "LAK": 0.099, "HSE06": 0.098}, "mean_by_the_atom's_neighbours,_or_for_a_hydroxyl's_H_by_its_O's": {"Ga (6 values)": {"r²SCAN": 0.071, "LAK": 0.074, "HSE06": 0.071}, "Ga2 (8 values)": {"r²SCAN": 0.07, "LAK": 0.073, "HSE06": 0.073}, "GaZn (11 values)": {"r²SCAN": 0.074, "LAK": 0.077, "HSE06": 0.075}}}, "the size of ²H's C_Q at an H on metal at charge −1 (with two electrons trapped on metals), in MHz": {"values": 26, "how_many_of_those_are_of_a_form_that": {"is of a sort that in HSE06 is almost never as stable as charge +1, except in Ga-rich films with no In": 26, "lies over another that a wider search found at its site": 9, "leaves a lasting rearrangement of the film": 5, "is shallow in r²SCAN, and may ionise in a larger cell": 1}, "mean": {"r²SCAN": 0.071, "LAK": 0.074, "HSE06": 0.073}, "standard_deviation": {"r²SCAN": 0.017, "LAK": 0.018, "HSE06": 0.017}, "least": {"r²SCAN": 0.035, "LAK": 0.036, "HSE06": 0.036}, "most": {"r²SCAN": 0.093, "LAK": 0.096, "HSE06": 0.096}, "mean_by_the_atom's_neighbours,_or_for_a_hydroxyl's_H_by_its_O's": {"Ga (5 values)": {"r²SCAN": 0.075, "LAK": 0.078, "HSE06": 0.076}, "Ga2 (8 values)": {"r²SCAN": 0.074, "LAK": 0.077, "HSE06": 0.076}, "GaZn (11 values)": {"r²SCAN": 0.074, "LAK": 0.076, "HSE06": 0.076}}}, "the size of ¹⁷O's C_Q at the most changed O within 4 Å at charge +1, in MHz": {"values": 25, "how_many_of_those_are_of_a_form_that": {"leaves a lasting rearrangement of the film": 5, "lies over another that a wider search found at its site": 1}, "mean": {"r²SCAN": 4.97, "LAK": 4.66, "HSE06": 5.14}, "standard_deviation": {"r²SCAN": 1.14, "LAK": 1.06, "HSE06": 1.16}, "least": {"r²SCAN": 2.45, "LAK": 2.36, "HSE06": 2.53}, "most": {"r²SCAN": 6.46, "LAK": 6.09, "HSE06": 6.65}, "mean_by_the_atom's_neighbours,_or_for_a_hydroxyl's_H_by_its_O's": {"Ga2Zn (7 values)": {"r²SCAN": 5.42, "LAK": 5.05, "HSE06": 5.6}, "Ga2Zn2 (3 values)": {"r²SCAN": 2.76, "LAK": 2.66, "HSE06": 2.87}, "Ga3 (8 values)": {"r²SCAN": 5.69, "LAK": 5.32, "HSE06": 5.89}, "GaZn2 (4 values)": {"r²SCAN": 5.04, "LAK": 4.73, "HSE06": 5.18}}}, "the size of ¹⁷O's C_Q at the most changed O within 4 Å at charge −1 (with two electrons trapped on metals), in MHz": {"values": 26, "how_many_of_those_are_of_a_form_that": {"is of a sort that in HSE06 is almost never as stable as charge +1, except in Ga-rich films with no In": 26, "lies over another that a wider search found at its site": 9, "leaves a lasting rearrangement of the film": 5, "is shallow in r²SCAN, and may ionise in a larger cell": 1}, "mean": {"r²SCAN": 4.85, "LAK": 4.56, "HSE06": 5.01}, "standard_deviation": {"r²SCAN": 1.0, "LAK": 0.95, "HSE06": 1.02}, "least": {"r²SCAN": 2.28, "LAK": 2.19, "HSE06": 2.39}, "most": {"r²SCAN": 6.11, "LAK": 5.77, "HSE06": 6.29}, "mean_by_the_atom's_neighbours,_or_for_a_hydroxyl's_H_by_its_O's": {"Ga2Zn (11 values)": {"r²SCAN": 5.21, "LAK": 4.88, "HSE06": 5.38}, "Ga2Zn2 (3 values)": {"r²SCAN": 3.22, "LAK": 3.11, "HSE06": 3.32}, "Ga3 (7 values)": {"r²SCAN": 5.24, "LAK": 4.95, "HSE06": 5.4}, "GaZn2 (4 values)": {"r²SCAN": 4.47, "LAK": 4.16, "HSE06": 4.61}}}, "the size of ⁶⁷Zn's C_Q at a metal with a share of the trapped electrons at charge −1 (with two electrons trapped on metals), in MHz": {"values": 11, "how_many_of_those_are_of_a_form_that": {"lies over another that a wider search found at its site": 5, "is of a sort that in HSE06 is almost never as stable as charge +1, except in Ga-rich films with no In": 11, "leaves a lasting rearrangement of the film": 3, "is shallow in r²SCAN, and may ionise in a larger cell": 1}, "mean": {"r²SCAN": 24.8, "LAK": 25.3, "HSE06": 25.8}, "standard_deviation": {"r²SCAN": 10.5, "LAK": 10.6, "HSE06": 10.9}, "least": {"r²SCAN": 12.4, "LAK": 13.5, "HSE06": 13.5}, "most": {"r²SCAN": 44.6, "LAK": 45.3, "HSE06": 45.3}}, "the size of ⁷¹Ga's C_Q at a metal with a share of the trapped electrons at charge −1 (with two electrons trapped on metals), in MHz": {"values": 40, "how_many_of_those_are_of_a_form_that": {"is of a sort that in HSE06 is almost never as stable as charge +1, except in Ga-rich films with no In": 40, "lies over another that a wider search found at its site": 13, "leaves a lasting rearrangement of the film": 7, "is shallow in r²SCAN, and may ionise in a larger cell": 1}, "mean": {"r²SCAN": 24.7, "LAK": 25.9, "HSE06": 25.8}, "standard_deviation": {"r²SCAN": 6.6, "LAK": 6.6, "HSE06": 6.8}, "least": {"r²SCAN": 11.5, "LAK": 13.1, "HSE06": 12.2}, "most": {"r²SCAN": 41.8, "LAK": 43.3, "HSE06": 42.9}, "mean_by_the_atom's_neighbours,_or_for_a_hydroxyl's_H_by_its_O's": {"2 O and 1 H (3 values)": {"r²SCAN": 32.5, "LAK": 33.7, "HSE06": 33.7}, "3 O (32 values)": {"r²SCAN": 24.2, "LAK": 25.3, "HSE06": 25.2}, "3 O and 1 H (3 values)": {"r²SCAN": 21.6, "LAK": 23.1, "HSE06": 22.8}}}, "the size of ⁷¹Ga's C_Q at the nearest metal to an H on metal at charge +1, in MHz": {"values": 23, "how_many_of_those_are_of_a_form_that": {"leaves a lasting rearrangement of the film": 5, "lies over another that a wider search found at its site": 1}, "mean": {"r²SCAN": 18.6, "LAK": 18.6, "HSE06": 19.2}, "standard_deviation": {"r²SCAN": 6.2, "LAK": 6.1, "HSE06": 6.3}, "least": {"r²SCAN": 8.4, "LAK": 8.6, "HSE06": 8.5}, "most": {"r²SCAN": 28.7, "LAK": 28.4, "HSE06": 29.3}, "mean_by_the_atom's_neighbours,_or_for_a_hydroxyl's_H_by_its_O's": {"3 O and 1 H (18 values)": {"r²SCAN": 19.4, "LAK": 19.3, "HSE06": 20.0}, "4 O and 1 H (5 values)": {"r²SCAN": 15.7, "LAK": 15.7, "HSE06": 16.1}}}, "the size of ⁷¹Ga's C_Q at the nearest metal to an H on metal at charge −1 (with two electrons trapped on metals), in MHz": {"values": 20, "how_many_of_those_are_of_a_form_that": {"is of a sort that in HSE06 is almost never as stable as charge +1, except in Ga-rich films with no In": 20, "lies over another that a wider search found at its site": 5, "is shallow in r²SCAN, and may ionise in a larger cell": 1, "leaves a lasting rearrangement of the film": 3}, "mean": {"r²SCAN": 20.3, "LAK": 20.4, "HSE06": 20.9}, "standard_deviation": {"r²SCAN": 8.3, "LAK": 8.3, "HSE06": 8.5}, "least": {"r²SCAN": 7.6, "LAK": 7.8, "HSE06": 7.8}, "most": {"r²SCAN": 39.8, "LAK": 39.9, "HSE06": 40.4}, "mean_by_the_atom's_neighbours,_or_for_a_hydroxyl's_H_by_its_O's": {"3 O and 1 H (11 values)": {"r²SCAN": 21.1, "LAK": 21.1, "HSE06": 21.7}, "4 O and 1 H (9 values)": {"r²SCAN": 19.5, "LAK": 19.6, "HSE06": 20.0}}}}